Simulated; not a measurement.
{"formula": "Au5Ga", "space_group": "Cmmm", "property": "optical response and colour of a metal", "method": {"name": "r²SCAN", "program": "dft", "known_error": "In our tests on 21 metals, its reflectance near 633 nm missed the measured one by 4 percentage points in the median, but by 19 to 28 in copper, TiN and AuAl₂, and in an earlier test by 38 in VN."}, "notes": ["The spectrum is that of independent particles, without local fields or spin–orbit coupling. The free electrons' damping isn't calculated, but taken as 0.1 eV. The transitions between bands are smeared by 0.1 eV, and their lifetimes, which would smooth peaks and dips, are left out.", "A reflectance is a flat surface's at normal incidence, and the colour is that of its mirror reflection in daylight. They and ε are means over polarisations. The film is free-standing and has that mean ε, and the sunlight is AM1.5G. The sphere is far smaller than the wavelength, and a value for a range is a mean over photon energy.", "r²SCAN puts the filled d bands of Au too high, so any transitions from them begin too low, in a true metal by some tenths of an eV.", "The lowest plasmon is taken as the first energy at which ε₁ rises through zero with an ε₂ under 2, or under 5 if that zero is sharp."], "values": {"unscreened_plasma_energy_of_free_electrons_eV": 6.85, "least_unscreened_plasma_energy_over_polarisations_eV": 6.25, "polarisation_of_plasmon_and_onset": "along a", "lowest_plasmon_eV": null, "interband_onset_eV": null, "reflectance_percent": {"450 nm": 54, "550 nm": 62, "633 nm": 73, "650 nm": 75}, "permittivity_at_633_nm": {"ε1": -12, "ε2": 10}, "interband_ε2": {"0.5 eV": 81, "0.75 eV": 56, "1 eV": 42, "1.25 eV": 27, "1.5 eV": 15, "2 eV": 9.4, "3 eV": 9.0, "5 eV": 5.2}, "plasmonic_quality_−ε1/ε2_at_633_nm": 1.2, "colour_CIELAB": {"L*": 84, "a*": 3, "b*": 8, "C*": 9}, "sunlight_absorbed_by_an_opaque_piece_percent": 26, "daylight_through_a_10_nm_film_percent": 35, "width_of_hyperbolic_range_eV": 0.0, "absorption_of_a_small_sphere_in_water_um2_per_um3": {"400 to 700 nm": 23, "700 to 1350 nm": 2.4}, "mean_interband_ε2_from_800_to_2500_nm": 41}, "structure": {"cell": {"a": 3.981, "b": 12.571, "c": 4.139}, "sites": [["Au", "2a", 0, 0, 0], ["Au", "4i", 0, 0.3319, 0], ["Au", "4j", 0, 0.1586, 0.5], ["Ga", "2c", 0.5, 0, 0.5]], "relaxed_in": "r²SCAN", "starting_structure": "a calculated one from the Alexandria database"}, "ground_state": {"method": "r²SCAN", "program": "dft", "energy_above_hull_meV_per_atom": 49, "magnetic_order": "none"}, "notes_on_the_results": {"notes": ["The free electrons' plasma energy is 6.85 eV (7.5 along a, 6.3 along b and 6.7 along c). The plasmon is given for light polarised along a, where the crystal conducts best. That polarisation's ε₁ first rises through zero at 5.25 eV, but with an ε₂ of 4.8 that is too damped to count as a plasmon. With such a loss a zero counts only if its width is under a fifth of its energy, and this one's width is 5.19 eV. That polarisation has no plasmon up to 23 eV.", "For light polarised along a, the ε₂ of the transitions between bands is already over 1 at 0.3 eV, the lowest energy that is looked at, so no onset is given.", "At 633 nm, depending on the polarisation, it reflects 71% along a, 76% along b and 71% along c, a contrast of 4 points by the unrounded values.", "The absorption of a small sphere of it in water has no strong, clear peak between 0.5 and 5 eV, but rises to 74 μm² per μm³ by 5 eV. The sphere's plasmon needs ε₁ near −3.5 and a small ε₂.", "From 6.46 eV to 6.66 eV, ε₁ is negative for one polarisation and positive for another, and that is the widest of several such stretches. But to count as hyperbolic it has to be larger in size than ε₂ in both, and no such range is 0.05 eV wide. Within that stretch it comes nearest at 6.56 eV, where ε is 0.13 + 5.5i along a, −0.09 + 5.3i along b and 0.23 + 5.6i along c.", "The remaining notes are on the crystal's structure and ground state.", "Another structure of this formula, one from Alexandria in space group P2_1/m, lies 6 meV per atom below the crystal."]}, "run_times": {"this_property": ["r²SCAN single point with independent-particle optics (6 atoms, 576 k-points, 88 bands, k·p interpolation between the k-points): 2.2 min on 4 vCPUs (Intel Xeon)."]}}